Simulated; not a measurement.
{"formula": "LaPd5InP2", "space_group": "P4/mmm", "property": "relaxed structure and formation energy", "method": {"name": "r²SCAN", "program": "dft", "known_error": "On compounds other than oxides and halides in our tests, it missed measured formation enthalpies by 0.06 eV per atom and volumes by 1.6% on average. Its competing phases and elements may have used any of our builds. Put on one zero, their energies agreed within 0.13 meV per atom in nine of ten, but about one magnetic run in fifty ended in another state."}, "notes": ["A learned potential took the relaxation's first steps, and DFT finished it. No distortion of lower symmetry was looked for, except any that an order of spins or orbitals brings, so the crystal may be unstable against one.", "The hull is built from a list of measured and predicted phases of these elements, in the same method. Most of those were relaxed by a learned potential and then loosely by DFT, which in a few left the potential's cell as it was.", "In our tests the cohesive energies of 22 transition metals missed by 0.4 eV per atom on average, and a compound carries its elements' errors in proportion.", "The states at the Fermi level are averaged over about 0.1 eV.", "A label such as Pd1 counts that element's sites, in the structure's order.", "Our list of phases has no other structure of this formula, so none was compared."], "structure": {"cell": {"a": 4.185, "c": 8.65}, "sites": [["La", "1a", 0, 0, 0], ["Pd", "1d", 0.5, 0.5, 0.5], ["Pd", "4i", 0, 0.5, 0.2764], ["In", "1b", 0, 0, 0.5], ["P", "2h", 0.5, 0.5, 0.1347]], "relaxed_in": "r²SCAN", "before_relaxation": {"source": "a guess, made by putting other elements into another crystal's structure, and relaxing or resizing it with learned potentials", "space_group": "P4/mmm", "cell": {"a": 4.182, "c": 8.633}, "sites": [["La", "1a", 0, 0, 0], ["Pd", "1d", 0.5, 0.5, 0.5], ["Pd", "4i", 0, 0.5, 0.2763], ["In", "1b", 0, 0, 0.5], ["P", "2h", 0.5, 0.5, 0.1349]]}}, "values": {"formation_energy_eV_per_atom": -0.873, "energy_above_hull_meV_per_atom": 20, "cohesive_energy_eV_per_atom": 4.61, "band_gap_eV": 0.0, "states_at_fermi_level_per_eV_per_atom": 0.44, "unenhanced_sommerfeld_coefficient_mJ_per_K2_per_mol_of_atoms": 1.04, "density_g_per_cm3": 9.29, "volume_Å3_per_atom": 16.83, "magnetic_order": "none", "dimensions_of_bonding": 3, "is_polar": false, "nearest_neighbours_Å": {"P–P": 2.33, "Pd–P": 2.43, "Pd–In": 2.85, "Pd–Pd": 2.85, "La–Pd": 3.18}, "neighbours": {"La": "8 Pd at 3.18 Å and 8 P at 3.18 Å", "Pd1": "8 Pd at 2.85 Å, 4 In at 2.96 Å and 2 P at 3.16 Å", "Pd2": "2 P at 2.43 Å (119° apart), 6 Pd (2 at 2.85 and 4 at 2.96 Å), 2 In at 2.85 Å and 2 La at 3.18 Å", "In": "12 Pd (8 at 2.85 and 4 at 2.96 Å) [cuboctahedron]", "P": "1 P at 2.33 Å, 5 Pd (4 at 2.43 and 1 at 3.16 Å) and 4 La at 3.18 Å"}, "lowest_mixture_of_other_formulas": [{"formula": "La2Pd4P3", "space_group": "I-4m2", "share_of_atoms": 0.5, "formation_energy_eV_per_atom": -1.188, "structure_is_by_analogy": true}, {"formula": "Pd5InP", "space_group": "P4/mmm", "share_of_atoms": 0.389, "formation_energy_eV_per_atom": -0.603, "structure_is_from": "the Materials Project"}, {"formula": "Pd13In9", "space_group": "P-3m1", "share_of_atoms": 0.058, "formation_energy_eV_per_atom": -0.588, "structure_is_by_analogy": true}, {"formula": "Pd2In3", "space_group": "P-3m1", "share_of_atoms": 0.053, "formation_energy_eV_per_atom": -0.556, "structure_is_from": "the Materials Project"}], "energy_above_that_mixture_meV_per_atom": 20}, "notes_on_the_results": {"notes": ["Through its 8 P, La shares faces with 4 La, and edges with 4 La. That count leaves out Pd and In.", "The formation energy is relative to double hcp La, fcc Pd (ferromagnetic in r²SCAN, unlike the real metal; the moments lower that metal by about 10 meV per Pd atom), tetragonal In and black P (measured enthalpies usually start from red P or else from white P, which lies higher).", "The relaxed crystal is itself among the listed phases, one built by analogy with a form of LaMgPd₅P₂.", "No lower state came from starting with parallel spins."]}, "run_times": {"relaxation_and_ground_state": ["The learned potential PET-MAD, first guess at the structure, which DFT may not use (9 atoms): 17 s on 4 vCPUs (Intel Xeon).", "r²SCAN single point, 5 runs (9 atoms): from 7 s (196 k-points, light settings) to 16 s (576 k-points) on 4 vCPUs (AMD EPYC), summing to 58 s.", "r²SCAN relaxation (9 atoms, 294 k-points, 4 steps): 18 s on 4 vCPUs (AMD EPYC).", "r²SCAN relaxation (9 atoms, 576 k-points, 5 steps): 13 s on 16 vCPUs (AMD EPYC).", "r²SCAN single point with band energies (9 atoms, 294 k-points, bands at 148 k-points): 7 s on 16 vCPUs (AMD EPYC).", "Together these used 12 vCPU-minutes."]}}